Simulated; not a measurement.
{"formula": "Sn2SbSe6", "space_group": "C2/m", "property": "Mössbauer parameters", "of": {"nucleus": "119Sn"}, "method": {"name": "r²SCAN+rVV10", "program": "dft", "known_error": "In our tests its isomer shifts missed 27 measured ones by 0.12 mm/s on average, and its splittings were typically a quarter off, and too large for tin(II)."}, "notes": ["The parameters are for atoms at rest. Velocities are for the γ ray of 23.87 keV. The splitting has the sign of eQVzz, for the excited level's tabulated quadrupole moment Q of −132 mb (Stone, IAEA, INDC(NDS)-0833, 2021).", "The isomer shift is against CaSnO₃ or SnO₂, from the density at the nucleus by a straight line that is fitted to the measured shifts of 27 sites. How well it ranks similar crystals hasn't been tested.", "Spin–orbit coupling is left out, which can move the gradients at and beside Sn and Sb. In our tests it moved some heavy elements' by next to nothing, and Bi's in Bi₂Se₃ by over half."], "values": {"sites": {"Sn": {"isomer_shift_mm_per_s": 1.43, "quadrupole_splitting_mm_per_s": -0.08, "Vzz_1e21_V_per_m2": 0.93, "asymmetry": 0.14, "Vzz_axis": "towards a neighbouring Se"}}}, "structure": {"cell": {"a": 16.845, "b": 3.814, "c": 7.611, "beta": 102.84}, "sites": [["Sn", "4i", 0.3325, 0, 0.6647], ["Sb", "2a", 0, 0, 0], ["Se", "4i", 0.1689, 0, 0.0827], ["Se", "4i", 0.1675, 0, 0.5884], ["Se", "4i", 0.499, 0, 0.7365]], "relaxed_in": "r²SCAN+rVV10", "starting_structure": "a calculated one from the Alexandria database"}, "ground_state": {"method": "r²SCAN+rVV10", "program": "dft", "energy_above_hull_meV_per_atom": 21, "magnetic_order": "none"}, "notes_on_the_results": {"notes": ["By Löwdin's projections, Sn's valence shell holds 1.28 s and 2.09 p electrons, of which the p orbital along the axis of Vzz holds 0.69 electrons, and the two across it 0.70 each on average. These counts move charge from anions to cations, so they compare only between sites with like neighbours, and to about 0.03 electron. In our tests an imbalance of under 0.2 electron followed the gradient poorly. In a few test crystals an s electron was worth about +3.6 mm/s of shift, and a p electron −0.4."]}, "run_times": {"this_property": ["r²SCAN+rVV10 single point with electric field gradients, 2 runs (9 atoms): 26 s (972 k-points) and 41 s (1,728 k-points) on 16 vCPUs (AMD EPYC).", "r²SCAN+rVV10 single point (9 atoms, 392 k-points): 20 s on 16 vCPUs (AMD EPYC).", "Together these used 23 vCPU-minutes."]}}